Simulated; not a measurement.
{"formula": "Sc12Co5Te", "space_group": "Immm", "property": "electric field gradients and quadrupole couplings", "method": {"name": "r²SCAN", "program": "dft", "known_error": "In our tests on 74 crystals, none a known magnet or with a U, 83 quadrupole couplings lay typically 10% from the measured ones, but small ones can be far off, and in four salts with nearly degenerate d orbitals Fe's Mössbauer splittings were mostly 1.6 to 3 times too large."}, "notes": ["The gradients are for atoms at rest. Vzz is the tensor's principal value of largest size. A coupling is the size of eQVzz/h, for the isotope's tabulated quadrupole moment Q (Stone, IAEA, INDC(NDS)-0833, 2021). A site's number counts its element's sites in the structure's order.", "Spin–orbit coupling is left out, which can move the gradients at and beside Te. In our tests it moved some heavy elements' by next to nothing, and Bi's in Bi₂Se₃ by over half.", "The gradients are those of the magnetic state, whose order, uneven filling of the orbitals or slight distortion can give a site a gradient or an asymmetry that the structure's symmetry forbids. Where it makes a site's atoms differ, the largest is given. An NQR line leaves out the hyperfine field of that order, which would split it.", "The remaining notes are on the crystal's structure and ground state.", "r²SCAN can give a metal moments that are too large, or that the real one lacks, and can choose the wrong order."], "caution": "Some of these results are doubtful; see the notes after them.", "structure": {"cell": {"a": 8.864, "b": 8.704, "c": 9.119}, "sites": [["Sc", "8l", 0, 0.3114, 0.3198], ["Sc", "8m", 0.1999, 0, 0.2217], ["Sc", "8n", 0.1782, 0.2735, 0], ["Co", "2a", 0, 0, 0], ["Co", "4e", 0.3471, 0, 0], ["Co", "4j", 0.5, 0, 0.3818], ["Te", "2c", 0.5, 0.5, 0]], "relaxed_in": "r²SCAN", "starting_structure": "a guess, made by putting other elements into another crystal's structure, and relaxing or resizing it with learned potentials"}, "values": {"sites": {"Sc1": {"Vzz_1e21_V_per_m2": 2.52, "asymmetry": 0.13, "Vzz_axis": "at 19° to its shortest bond (to Co)", "isotope": "45Sc", "quadrupole_coupling_size_MHz": 13.4, "highest_NQR_line_MHz": 2.87}, "Sc2": {"Vzz_1e21_V_per_m2": -2.9, "asymmetry": 0.26, "Vzz_axis": "at 89° to its shortest bond (to Co)", "isotope": "45Sc", "quadrupole_coupling_size_MHz": 15.5, "highest_NQR_line_MHz": 3.29}, "Sc3": {"Vzz_1e21_V_per_m2": -4.64, "asymmetry": 0.2, "Vzz_axis": "towards a neighbouring Co", "isotope": "45Sc", "quadrupole_coupling_size_MHz": 24.7, "highest_NQR_line_MHz": 5.27}, "Co1": {"Vzz_1e21_V_per_m2": 3.23, "asymmetry": 0.35, "isotope": "59Co", "quadrupole_coupling_size_MHz": 32.8, "highest_NQR_line_MHz": 6.95}, "Co2": {"Vzz_1e21_V_per_m2": 10.1, "asymmetry": 0.36, "isotope": "59Co", "quadrupole_coupling_size_MHz": 102, "highest_NQR_line_MHz": 21.6}, "Co3": {"Vzz_1e21_V_per_m2": -6.04, "asymmetry": 0.93, "isotope": "59Co", "quadrupole_coupling_size_MHz": 61.4, "highest_NQR_line_MHz": 11.9}, "Te": {"Vzz_1e21_V_per_m2": -3.21, "asymmetry": 0.55}}}, "ground_state": {"method": "r²SCAN", "program": "dft", "energy_above_hull_meV_per_atom": 4, "magnetic_order": "ferrimagnetic"}, "notes_on_the_results": {"notes": ["At Co1, Co2, Co3 and Te, a coarser mesh of k-points may change the gradient by up to a quarter, or by 0.04 × 10²¹ V/m² where it is small.", "Where the asymmetry is near 1, Vzz's sign and axis say little."]}, "run_times": {"this_property": ["r²SCAN single point with electric field gradients, 2 runs (18 atoms, spin-polarised): 87 s (500 k-points) and 3.3 min (256 k-points) on 16 vCPUs."]}}